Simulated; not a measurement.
{"formula": "BaIrSn", "space_group": "C2/m", "property": "Bader charges", "method": {"name": "r²SCAN, with Bader's analysis of the density", "program": "our DFT code", "known_error": "In our tests on over 100 crystals, our DFT code's and VASP's mean charges of an element differed by 0.01 e in the median, and by about 0.3 e at most, in perchlorates, where our DFT code's match a calculation with all the electrons."}, "notes": ["A Bader charge is not an oxidation state: in a salt it's usually smaller, and in an alloy it also counts how the atoms share the space.", "Our own script averages the atoms' charges, and gives any maximum of the density on a bond between two like atoms of a non-metal or metalloid to those atoms.", "Electrons between the atoms, as in an electride, count as an atom's unless the density has a maximum there.", "The values leave out spin–orbit coupling."], "values": {"mean_charges_e": {"Ba": 1.26, "Ir": -1.1, "Sn": -0.16}, "mean_basin_volumes_Å3": {"Ba": 28.2, "Ir": 27.0, "Sn": 31.1}}, "structure": {"cell": {"a": 12.677, "b": 4.599, "c": 6.009, "beta": 99.96}, "sites": [["Ba", "4i", 0.12, 0, 0.3349], ["Ir", "4i", 0.207, 0, 0.9008], ["Sn", "4i", 0.4011, 0, 0.1626]], "relaxed_in": "r²SCAN", "starting_structure": "a calculated one from the Alexandria database"}, "ground_state": {"method": "r²SCAN", "program": "our DFT code", "energy_above_hull_meV_per_atom": 21, "magnetic_order": "none"}, "run_times": {"this_property": ["Our DFT code, r²SCAN single point with Bader charges (6 atoms, 576 k-points): 34 s on 4 vCPUs (AMD EPYC)."]}}